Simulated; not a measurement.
{"formula": "MgZn4Co6O16", "space_group": "Cm", "property": "orbital make-up of the electronic states", "method": {"name": "r²SCAN+U (U = 2.3 eV on Co), with Löwdin's projections of the states", "program": "our DFT code", "known_error": "In our tests on eleven compounds of Cr to Ni, VASP's U, which acts on other orbitals than our DFT code's, gave the d states 1 to 9 points more of the valence edge, in one made the lowest empty state another band's, and moved the d states' centre up by up to 0.4 eV and the anion's p down by up to 0.6 in the five where those were compared, while another choice of orbitals often changes a share by 10 to 60% of itself."}, "notes": ["Our DFT code projects the states on free atoms' orbitals, made orthogonal by Löwdin's method, and our own script averages over energy, so counts and shares are approximate.", "A shell's centre is the mean energy of the middle 80% of its filled states, over all its element's atoms, and its marks are the means around their 10% and 90% points. Its count includes its share of the bonds, so a formally empty shell has one too.", "What a shell has below the lowest energy that is counted, as in the 2s bands of N, O and F, is left out, so its count can be short.", "In our tests against measurement (in arXiv:1505.05245 and arXiv:2007.11150), r²SCAN put the d states of Zn and Cd 1.6 to 3.2 eV too high.", "Energies are from the valence-band top, and states are counted down to −12 eV, or −17 for Zn 3d. A shell may have gaps between its marks, so its centre is a mean and needn't be a level. Weight in a distant band can pull a mark far out, and the centre too.", "The U lowers the filled states of the shell that it acts on and raises the empty ones, so these figures depend on its size.", "The shares of the highest filled and the lowest empty state are means over any states that are degenerate with them. Those within 0.3 eV can differ, since a flatter band nearby can outweigh that state.", "The rest of the states lies in shells that aren't named, such as most elements' outer s, or in no orbital, as between the atoms. Most metals' empty p shells aren't projected on, so their neighbours' counts and shares take in part of that weight.", "The remaining notes are on the crystal's structure and ground state.", "In our tests on oxides, the gap in r²SCAN with a U missed measured ones by 0.5 eV on average, and was about as often too wide as too narrow.", "r²SCAN+U can choose the wrong magnetic order, or give one to a crystal that really has none."], "caution": "The crystal's structure or ground state is in some doubt; see the notes after the results.", "values": {"filled_shells": {"Zn 3d": {"electrons_per_atom": 9.9, "centre_eV": -4.86, "lower_mark_eV": -6.2, "upper_mark_eV": -2.6}, "Co 3d": {"electrons_per_atom": 7.0, "centre_eV": -3.16, "lower_mark_eV": -6.1, "upper_mark_eV": -0.8}, "O 2p": {"electrons_per_atom": 5.0, "centre_eV": -3.45, "lower_mark_eV": -6.3, "upper_mark_eV": -0.9}}, "shares_within_0.3_eV_of_the_valence_band_top_percent": {"O 2p": 57, "Co 3d": 33, "Zn 3d": 8, "the rest": 2}, "shares_within_0.3_eV_of_the_conduction_band_bottom_percent": {"Co 3d": 71, "O 2p": 26, "the rest": 2}, "shares_of_the_highest_filled_state_percent": {"O 2p": 64, "Co 3d": 23, "Zn 3d": 11, "the rest": 2}, "shares_of_the_lowest_empty_state_percent": {"Co 3d": 76, "O 2p": 22, "the rest": 2}, "other_spins_edge_below_the_valence_band_top_eV": 0.05, "other_spins_edge_above_the_conduction_band_bottom_eV": 0.56, "top_and_bottom_have_opposite_spins": false}, "structure": {"cell": {"a": 9.798, "b": 5.76, "c": 10.543, "beta": 116.06}, "sites": [["Mg", "2a", -0.0012, 0, -0.0019], ["Zn", "2a", 0.0945, 0, 0.5274], ["Zn", "2a", 0.2844, 0, 0.93], ["Zn", "2a", 0.6009, 0, 0.1381], ["Zn", "2a", 0.7284, 0, 0.4385], ["Co", "2a", 0.1513, 0, 0.269], ["Co", "2a", 0.6965, 0, 0.7445], ["Co", "4b", 0.3924, 0.2464, 0.2531], ["Co", "4b", 0.4495, 0.2436, 0.7417], ["O", "2a", 0.0679, 0, 0.8475], ["O", "2a", 0.3293, 0, 0.6475], ["O", "2a", 0.3592, 0, 0.3548], ["O", "2a", 0.4084, 0, 0.1364], ["O", "2a", 0.5795, 0, 0.8476], ["O", "2a", 0.8177, 0, 0.6419], ["O", "2a", 0.8742, 0, 0.3638], ["O", "2a", 0.9345, 0, 0.1548], ["O", "4b", 0.0655, 0.2693, 0.6465], ["O", "4b", 0.1061, 0.2262, 0.3714], ["O", "4b", 0.1757, 0.2105, 0.142], ["O", "4b", 0.3458, 0.2751, 0.8571]], "relaxed_in": "r²SCAN+U (U = 2.3 eV on Co)", "starting_structure": "a calculated one from the Alexandria database"}, "ground_state": {"method": "r²SCAN+U", "program": "our DFT code", "energy_above_hull_meV_per_atom": 132, "magnetic_order": "ferromagnetic", "kind_of_order_is_decided_in_this_method": false}, "notes_on_the_results": {"notes": ["The remaining notes are on the crystal's structure and ground state.", "The magnetic order is undecided, since the lowest states are too close to rank with confidence.", "The electrons with a U may settle in several states, and this is the lowest that a search found in this cell."]}, "run_times": {"this_property": ["Our DFT code, r²SCAN+U single point with density of states (27 atoms, 6×6×6 k-mesh, 12×12×12 k-mesh for the density of states, spin-polarised): 12 min on 16 vCPUs (AMD EPYC)."]}}